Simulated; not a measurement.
{"formula": "Rb2GeAs2Se6", "space_group": "P-3", "property": "relaxed structure and formation energy", "method": {"name": "r²SCAN+rVV10", "program": "dft"}, "notes": ["A learned potential took the relaxation's first steps, and DFT finished it. No distortion of lower symmetry was looked for, except any that an order of spins or orbitals brings, so the crystal may be unstable against one.", "The hull is built from a list of measured and predicted phases of these elements, in the same method. Most of those were relaxed by a learned potential and then loosely by DFT, which in a few left the potential's cell as it was.", "Our list of phases has no other structure of this formula, so none was compared."], "caution": "Some of these results are doubtful; see the notes after them.", "values": {"formation_energy_eV_per_atom": -0.586, "energy_above_hull_meV_per_atom": 43, "cohesive_energy_eV_per_atom": 3.14, "band_gap_eV": 0.61, "gap_is_direct": false, "least_direct_gap_eV": 0.82, "density_g_per_cm3": 4.57, "volume_Å3_per_atom": 28.67, "magnetic_order": "none", "dimensions_of_bonding": 3, "is_polar": false, "nearest_neighbours_Å": {"As–Se": 2.4, "Ge–Se": 2.57, "Rb–Se": 3.44}, "neighbours": {"Rb": "9 Se (3 at 3.44, 3 at 3.56 and 3 at 4.05 Å) and 1 As at 3.47 Å [1 more As at 4.09 Å]", "Ge": "6 Se at 2.57 Å [GeSe₆ octahedron, angles 84 to 96°]", "As": "3 Se at 2.40 Å and 1 Rb at 3.47 Å", "Se": "1 As at 2.40 Å, 1 Ge at 2.57 Å (As–Se–Ge 108°) and 3 Rb (1 at 3.44, 1 at 3.56 and 1 at 4.05 Å)"}, "lowest_mixture_of_other_formulas": [{"formula": "RbAs3Se5", "space_group": "P2_1/c", "share_of_atoms": 0.545, "formation_energy_eV_per_atom": -0.405, "structure_is_by_analogy": true}, {"formula": "Rb2Ge2Se5", "space_group": "C2/c", "share_of_atoms": 0.273, "formation_energy_eV_per_atom": -0.811, "structure_is_from": "the Materials Project"}, {"formula": "Rb2GeSe3", "space_group": "C2/m", "share_of_atoms": 0.182, "formation_energy_eV_per_atom": -1.026, "structure_is_from": "the Materials Project"}], "energy_above_that_mixture_meV_per_atom": 43}, "structure": {"cell": {"a": 6.94, "c": 7.561}, "sites": [["Rb", "2d", "1/3", "2/3", 0.4013], ["Ge", "1a", 0, 0, 0], ["As", "2d", "1/3", "2/3", 0.9429], ["Se", "6g", 0.1151, 0.326, 0.7841]], "relaxed_in": "r²SCAN+rVV10", "before_relaxation": {"source": "a calculated one from the Alexandria database", "space_group": "P-3", "cell": {"a": 7.044, "c": 7.864}, "sites": [["Rb", "2d", "1/3", "2/3", 0.3979], ["Ge", "1a", 0, 0, 0], ["As", "2d", "1/3", "2/3", 0.9436], ["Se", "6g", 0.1122, 0.3264, 0.7893]]}}, "notes_on_the_results": {"notes": ["With a gap as narrow as this crystal's, r²SCAN+rVV10 can put the wrong valley lowest, as it does in Ge.", "Through its 6 Se, Ge shares corners with 6 As. Through its 3 Se, As shares corners with 3 Ge. That count leaves out Rb.", "The formation energy is relative to bcc Rb, diamond Ge, grey As and trigonal Se.", "No moments survive from a start with parallel spins.", "The band gap is indirect, from a point near k = (0.04, 0.25, 0.24) to Γ. The least direct gap lies at a point near k = (0.06, 0, 0). Here k is in the reciprocal axes of the conventional cell.", "At its size, the gap in r²SCAN+rVV10 is typically 20 to 40% too narrow, by our tests, and can be under half the real one."], "on_the_method": {"known_error": "On compounds with a large volume per atom in our tests, it missed measured formation enthalpies by 0.06 eV per atom and volumes by 1.7% on average. Its competing phases and elements may have used any of our builds. Put on one zero, their energies agreed within 0.13 meV per atom in nine of ten, but about one magnetic run in fifty ended in another state."}}, "run_times": {"relaxation_and_ground_state": ["The learned potential PET-MAD, first guess at the structure, which DFT may not use (11 atoms): 14 s on 4 vCPUs (AMD EPYC).", "r²SCAN+rVV10 single point, 2 runs (11 atoms): 17 s (36 k-points, spin-polarised) and 32 s (135 k-points) on 4 vCPUs (Intel Xeon).", "r²SCAN+rVV10 relaxation (11 atoms, 72 k-points, 6 steps): 19 s on 16 vCPUs (Intel Xeon).", "r²SCAN+rVV10 single point with band energies, 2 runs (11 atoms, 81 k-points): 8 s (bands at 25 k-points) and 21 s (bands at 95 k-points) on 16 vCPUs (Intel Xeon).", "r²SCAN+rVV10 single point with band energies, 2 runs (11 atoms, 81 k-points, bands at 21 k-points): 25 to 26 s each on 4 vCPUs (Intel Xeon).", "Together these used 20 vCPU-minutes."]}}